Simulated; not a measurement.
{"formula": "PbIBr", "space_group": "P3m1", "property": "band gap", "method": {"name": "HSE06, without phonons or spin–orbit coupling, but for the values that name the coupling", "program": "dft", "known_error": "In our tests on ten halides of Tl or Pb, HSE06 without spin–orbit coupling missed the measured gap by 0.3 eV on average, either way."}, "notes": ["The change that spin–orbit coupling makes to the gap is from HSE06 made self-consistent with it.", "In our tests on five halides of Tl or Pb, HSE06's gap with the coupling was 0.4 to 1.0 eV narrower than the measured one."], "caution": "The crystal's structure or ground state is in some doubt; see the notes after the results.", "structure": {"cell": {"a": 4.484, "c": 6.651}, "sites": [["Pb", "1a", 0, 0, 0], ["I", "1b", "1/3", "2/3", 0.289], ["Br", "1c", "2/3", "1/3", 0.7565]], "relaxed_in": "r²SCAN+rVV10", "starting_structure": "a calculated one from the Alexandria database"}, "values": {"band_gap_eV": 3.17, "gap_type": "direct", "valence_top_at": "A", "conduction_bottom_at": "A", "least_direct_gap_eV": 3.17, "band_gap_with_spin_orbit_eV": 2.39, "least_direct_gap_with_spin_orbit_eV": 2.39}, "ground_state": {"method": "r²SCAN+rVV10", "program": "dft", "energy_above_hull_meV_per_atom": 23, "band_gap_eV": 2.75, "band_gap_with_spin_orbit_eV": 2.01, "magnetic_order": "none"}, "notes_on_the_results": {"notes": ["The remaining notes are on the crystal's structure and ground state.", "The crystal lies 23 meV per atom above another structure of this formula, one from the Materials Project in space group Pnma."]}, "run_times": {"this_property": ["HSE06 single point with band energies, 2 runs (3 atoms): 8 s (36 k-points, bands at 3 k-points) and 15 s (100 k-points, bands at 2 k-points) on 16 vCPUs (Intel Xeon).", "HSE06+SOC single point with band energies (3 atoms, 36 k-points, bands at 3 k-points): 61 s on 16 vCPUs (Intel Xeon).", "Together these used 22 vCPU-minutes."]}}